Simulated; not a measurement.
{"formula": "Zn2BeO3", "space_group": "Imm2", "property": "point defect", "of": {"defect": "V on Zn's site"}, "method": {"name": "HSE06 supercell at one k-point, with the atoms held where r²SCAN left them after a search in PBEsol, and corrected for its size", "program": "VASP 6.6.1, with our DFT code for the band gap and the permittivities, and pydefect 0.10.1 for the correction", "known_error": "Twelve levels of V to Ni in five semiconductors, none an oxide or halide, lay 0.2 eV too near the valence band on average and up to 0.75."}, "notes": ["Charges from +3 to +1 were calculated, in a supercell of 96 atoms whose images lie 10.6 Å apart. There, at one mean-value k-point, away from Γ, VASP relaxed 15 defect structures with PBEsol, and then, with r²SCAN, the best at each charge that the defect held. A relaxation stops, often at its first step in the second functional, once it is predicted to gain under 4 meV more in the first or 8 meV in the second, and that gain is counted. One that runs out of steps may have up to 50 meV left. The size correction (after Kumagai and Oba) uses a static permittivity of 8.0 to 10.5 by axis.", "Where V has a partly filled d or f shell, its levels are less sure, since its structures and spins come from semilocal functionals, and a hybrid too can misplace such a shell.", "Only the nearest neighbours are listed, so longer bonds may be left out.", "The remaining notes are on the crystal's structure and ground state.", "The gap of an oxide of Zn, Cd, In or tetravalent Sn in r²SCAN is often half the real one."], "caution": "Some of these results are doubtful; see the notes after them.", "values": {"host_band_gap_eV": 3.57, "stable_charges": [3, 2, 1, 0], "further_charges_may_be_stable": true, "transition_levels": [{"charges": "+3/+2", "above_valence_band_eV": 0.58, "below_conduction_band_eV": 2.99}, {"charges": "+2/+1", "above_valence_band_eV": 1.36, "below_conduction_band_eV": 2.21}, {"charges": "+1/0", "above_valence_band_eV": null, "below_conduction_band_eV": null}]}, "structure": {"cell": {"a": 2.985, "b": 9.104, "c": 4.371}, "sites": [["Zn", "4d", 0, 0.3382, 0], ["Be", "2a", 0, 0, 0.0028], ["O", "2b", 0, 0.5, 0.298], ["O", "4d", 0, 0.1483, 0.2114]], "relaxed_in": "r²SCAN", "starting_structure": "a calculated one from the Alexandria database"}, "ground_state": {"method": "r²SCAN", "program": "our DFT code", "energy_above_hull_meV_per_atom": 64, "magnetic_order": "none"}, "notes_on_the_results": {"notes": ["VASP then ran HSE06 on three of the defect's structures and on the perfect cell, with the atoms held. Those are the states that were stable in r²SCAN or might become so, with any other spin that lay lowest in PBEsol but that neither of the two could hold, and the hybrid hasn't tested any other charge. The valence-band top is the perfect cell's highest level, moved by r²SCAN's step from its k-point to the true top, and the gap of 3.6 eV is HSE06's by our DFT code.", "As the Fermi level rises through the gap, the defect's charge goes from +3 to +2, then +1, then 0. (+3/+2) lies 0.58 eV above the valence-band top and 2.99 eV below the conduction-band bottom. (+2/+1) lies 1.36 eV above the valence-band top and 2.21 eV below the conduction-band bottom. (+1/0) isn't settled: at a charge of 0, a further electron may well be held like the one before it, but this method can't show by how much. It isn't known whether the defect can turn negative.", "Counting from the valence-band top, the study from r²SCAN's energies, in the same gap, has (+3/+2) at 1.07 eV; (+2/+1) at 1.74 eV; (+1/0) not settled.", "At a charge of +3, it has 4 O at 1.70 to 1.74 Å, where Zn had 4 O at 1.96 Å. At a charge of +2, with one unpaired electron and 95% of the atoms' spin on one V, it has 4 O at 1.81 to 1.84 Å, where Zn had 4 O at 1.96 Å. At a charge of +1, with two unpaired electrons and 98% of the atoms' spin on one V, it has 4 O at 1.92 Å, where Zn had 4 O at 1.96 Å.", "HSE06 often makes so wide a gap too narrow, by a few tenths of an eV or, in the widest, by over 2 eV, so levels may lie further from one edge or both than is given, and one just inside the true gap may be missed."]}, "run_times": {"this_property": ["Our DFT code, r²SCAN single point (6 atoms, 144 k-points): 5 s on 4 vCPUs (Intel Xeon 6975P-C).", "Our DFT code, HSE06 single point (6 atoms, 144 k-points): 10 s on 16 vCPUs (AMD EPYC).", "Our DFT code, r²SCAN single point with band energies (6 atoms, 384 k-points, bands at 4 k-points): 4 s on 4 vCPUs (AMD EPYC).", "Our DFT code, r²SCAN DFPT Γ-point phonons, permittivity and Born charges with their ground state (6 atoms, 243 k-points, further k-points of its own for the field's response): 36 s on 4 vCPUs (Intel Xeon 6975P-C).", "pydefect, finite-size charge corrections, 21 runs: 2 to 3 s each on 4 vCPUs (AMD EPYC), summing to 50 s.", "Its runs, timed or not, include those on the perfect crystal, and the semilocal search for the defect's structures."]}}